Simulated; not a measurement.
{"formula": "Cu6SnO8", "space_group": "Fm-3m", "property": "magnetic ground state among collinear orders", "method": {"name": "r²SCAN", "program": "dft", "known_error": "On insulators without a U in our tests, it told rightly whether a magnet has a net moment or is an antiferromagnet in 124 of 135, missed measured ordered moments by 0.4 μB on average, and gave an order to 9 of 22 that really have none. Its competing phases and elements may have used one too. Put on one zero, their energies agreed within 0.13 meV per atom in nine of ten, but about one magnetic run in fifty ended in another state."}, "notes": ["The moments are spins alone, and a site's is that within a sphere whose radius is about 0.4 of its atom's shortest bond.", "The values with spin–orbit coupling rest on a further run, with no atom moved and the spins started along c. All the others leave it out."], "caution": "Some of these results are doubtful; see the notes after them.", "values": {"magnetic_order": "antiferromagnetic", "kind_of_order_is_decided_in_this_method": true, "net_moment_μB_per_formula_unit": 0.0, "site_moments_μB": {"Cu": [0.55, -0.55], "O": [0.06, -0.06]}, "with_spin_orbit": {"sizes_of_spin_moments_μB": {"Cu": 0.55}}, "without_it_on_the_same_k_points": {"sizes_of_spin_moments_μB": {"Cu": 0.55}}, "list_of_orders": [{"order": "spins opposed in half of the Cu–Cu pairs at 3.24 Å, all at 4.58 Å and half at 5.61 Å", "energy_meV_per_magnetic_atom": -65}, {"order": "the ground state's order (spins opposed in 2/3 of the Cu–Cu pairs at 3.24 Å, 4/9 at 4.58 Å and 1/3 at 5.61 Å)", "energy_meV_per_magnetic_atom": -64}, {"order": "spins opposed in 2/3 of the Cu–Cu pairs at 3.24 Å, 1/3 at 4.58 Å and 2/3 at 5.61 Å", "energy_meV_per_magnetic_atom": -60}, {"order": "spins opposed in half of the Cu–Cu pairs at 3.24 Å, 2/3 at 4.58 Å and half at 5.61 Å", "energy_meV_per_magnetic_atom": -57}, {"order": "parallel spins", "energy_meV_per_magnetic_atom": 0}]}, "structure": {"cell": {"a": 9.144}, "sites": [["Cu", "24d", 0, 0.25, 0.25], ["Sn", "4a", 0, 0, 0], ["O", "32f", 0.1394, 0.1394, 0.1394]], "relaxed_in": "r²SCAN", "starting_structure": "a calculated one from the Materials Project"}, "ground_state": {"method": "r²SCAN", "program": "dft", "energy_above_hull_meV_per_atom": 51}, "notes_on_the_results": {"notes": ["By their coarse meshes of k-points, the list's energies can be several meV off.", "The crystal's relaxation began in space group R-3m with 15 atoms in the primitive cell, and ended within 0.03 Å of the higher symmetry of space group Fm-3m.", "Spins are opposed in 2/3 of the Cu–Cu pairs at 3.23 Å and in 4/9 at 4.57 Å.", "This is the lowest state found from 11 collinear starts. The list's distances and energies, per Cu, are from rougher runs with fewer k-points, on the structure relaxed from parallel spins. With the two compared states relaxed and with the full k-points, this state lies 73 meV per Cu below parallel spins. The order that is lowest in the list ends 5.8 meV per Cu above this one. The list leaves out further states, from −56 up. In the list, the states at −65, −57 and 0 are metals.", "In its magnetic order, a distortion shifts atoms by up to 0.08 Å, which is averaged out in the structure that is given.", "Without a U, the gap in r²SCAN of a compound with moments on an open d shell can be several times too narrow."]}}